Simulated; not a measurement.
{"formula": "YCu5Ga2", "space_group": "Immm", "property": "electric field gradients and quadrupole couplings", "method": {"name": "r²SCAN", "program": "dft", "known_error": "In our tests on 74 crystals, 83 quadrupole couplings of various elements lay typically 10% from the measured ones, and within 25% four times in five, though small ones can be far off."}, "notes": ["The gradients are for atoms at rest. Vzz is the tensor's principal value of largest size. A coupling is the size of eQVzz/h, for the isotope's tabulated quadrupole moment Q (Stone, IAEA, INDC(NDS)-0833, 2021). A site's number counts its element's sites in the structure's order."], "caution": "Some of these results are doubtful; see the notes after them.", "values": {"sites": {"Y": {"Vzz_1e21_V_per_m2": -5.5, "asymmetry": 0.48}, "Cu1": {"Vzz_1e21_V_per_m2": 1.44, "asymmetry": 0.25, "Vzz_axis": "along b", "isotope": "63Cu", "quadrupole_coupling_size_MHz": 7.68, "highest_NQR_line_MHz": 3.88}, "Cu2": {"Vzz_1e21_V_per_m2": -2.57, "asymmetry": 0.52, "Vzz_axis": "towards a neighbouring Cu", "isotope": "63Cu", "quadrupole_coupling_size_MHz": 13.7, "highest_NQR_line_MHz": 7.13}, "Ga": {"Vzz_1e21_V_per_m2": -5.25, "asymmetry": 0.6, "isotope": "69Ga", "quadrupole_coupling_size_MHz": 21.7, "highest_NQR_line_MHz": 11.5}}}, "structure": {"cell": {"a": 3.736, "b": 6.778, "c": 9.559}, "sites": [["Y", "2a", 0, 0, 0], ["Cu", "2d", 0.5, 0, 0.5], ["Cu", "8l", 0, 0.1834, 0.3679], ["Ga", "4j", 0.5, 0, 0.2476]], "relaxed_in": "r²SCAN", "starting_structure": "a calculated one from the Alexandria database"}, "ground_state": {"method": "r²SCAN", "program": "dft", "energy_above_hull_meV_per_atom": 94, "magnetic_order": "none"}, "notes_on_the_results": {"notes": ["By Löwdin's projections, Cu1's d orbitals hold 9.75 electrons, and dxy + dx²−y² − (dxz + dyz)/2 − dz² is −0.04, with z along the axis of Vzz; Cu2's d orbitals hold 9.73 electrons, and dxy + dx²−y² − (dxz + dyz)/2 − dz² is +0.03, with z along the axis of Vzz. These counts move charge from anions to cations, so they compare only between sites with like neighbours, and to about 0.03 electron. A positive imbalance makes Vzz more positive, but uneven p orbitals, which aren't counted, often outweigh it.", "At Y and Ga, a coarser mesh of k-points may change the gradient by up to a quarter, or by 0.04 × 10²¹ V/m² where it is small."]}, "run_times": {"this_property": ["r²SCAN single point with electric field gradients, 2 runs (8 atoms): 23 s (1,728 k-points) and 26 s (3,600 k-points) on 16 vCPUs.", "r²SCAN single point (8 atoms, 864 k-points): 44 s on 4 vCPUs (AMD EPYC).", "Together these used 16 vCPU-minutes."]}}